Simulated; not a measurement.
{"formula": "SmAlO3", "space_group": "Pnma", "property": "lattice thermal conductivity", "of": {"temperature_K": 300}, "method": {"name": "the phonons' Boltzmann equation with three-phonon, four-phonon and isotope scattering, and wave-like tunnelling between branches, on forces from r²SCAN", "program": "Our DFT code, phono3py 4.13 and FourPhonon 1.3, with our own scripts for the force constants", "known_error": "In our test of r²SCAN near 300 K on 44 crystals that are bonded in three dimensions, it lay typically 13% above single crystals' measured values and 50% above polycrystals', and one in ten was off by a factor of 2."}, "notes": ["The conductivity is a mean over directions, for the perfect lattice as it is at 0 K, whether or not that survives to this temperature.", "The force constants were fitted to the forces in 70 randomly displaced supercells, with Born charges found by perturbation theory in our DFT code with r²SCAN.", "The strongest bonds set the cubic forces' share, which says little of a loosely held atom.", "The carriers' medians are weighted by the heat that each mode carries, and that of the free path needn't be the product of the other two. These medians follow whichever modes still carry the heat, so more scattering can raise them.", "Branches are counted from the lowest at each wavevector.", "The phonons' mesh has 405 wavevectors, and a listed mode's share of the heat is that of all its equivalent wavevectors together. The modes nearest Γ also stand for the longer waves that the mesh misses, so their shares, and those of the lowest frequencies, depend on the mesh.", "Tunnelling between branches is in the conductivity, and is left out of the shares of the heat and of the medians.", "The 4f levels of Sm, which scatter phonons and hold heat in a real crystal, are left out.", "An element's sites are numbered in the order in which the structure lists them.", "Wavevectors q are in the reciprocal axes of the conventional cell.", "Our tests of these vibrations against measurement had no crystal with a partly filled 4f shell in the core.", "The remaining notes are on the crystal's structure and ground state.", "Sm is calculated as trivalent, with its 4f electrons held in the core, so their moment and levels are left out. Its PAW file is pslibrary's, regenerated with an added f projector that was set by agreement with VASP.", "Sm's empty 4f level may really lie below the conduction band, and narrow the gap.", "The gap in r²SCAN is usually too narrow, unless a real 4f level lies inside it."], "structure": {"cell": {"a": 5.291, "b": 7.47, "c": 5.283}, "sites": [["Sm", "4c", 0.0292, 0.25, 0.4927], ["Al", "4a", 0, 0, 0], ["O", "4c", 0.4896, 0.25, 0.568], ["O", "8d", 0.2229, 0.5364, 0.7237]], "relaxed_in": "r²SCAN", "starting_structure": "a measured one from the Crystallography Open Database"}, "values": {"conductivity_W_per_m_K": 8.7, "conductivity_by_axis_W_per_m_K": {"a": 8.6, "b": 7.6, "c": 9.9}, "isotopically_pure_conductivity_W_per_m_K": 8.8, "conductivity_in_100_nm_grains_W_per_m_K": 5.5, "conductivity_by_axis_within_one_100_nm_grain_W_per_m_K": {"a": 5.7, "b": 5.1, "c": 5.7}, "frequency_below_which_heat_is_carried_in_100_nm_grains_cm-1": {"50%": 100, "90%": 498}, "percent_of_heat_by_the_lowest_three_branches_in_100_nm_grains": 48, "lattice_thermal_diffusivity_mm2_per_s": 3.0, "isochoric_heat_capacity_MJ_per_m3_K": 2.91, "heat_carriers": {"median_free_path_nm": 58, "median_speed_km_per_s": 3.4, "median_lifetime_ps": 18, "percent_of_heat_capacity_that_carries_half_the_heat": 0.51}, "frequency_below_which_heat_is_carried_cm-1": {"50%": 66, "90%": 433}, "percent_of_heat_by_frequency_cm-1": {"0 to 100": 69, "100 to 200": 6, "200 to 300": 7, "300 to 400": 7, "400 to 500": 6, "500 to 600": 4, "over 600": 2}, "percent_of_heat_by_branch": {"1": 19, "2": 30, "3": 19, "4": 2, "5": 1, "6": 1, "7 to 60": 28}, "modes_that_carry_the_most_heat": [{"branch": 3, "at": "q = (0, 0, 1/9)", "equivalent_wavevectors": 2, "frequency_cm-1": 51, "speed_km_per_s": 6.9, "lifetime_ps": 68, "percent_of_heat": 6.4}, {"branch": 2, "at": "q = (1/9, 0, 0)", "equivalent_wavevectors": 2, "frequency_cm-1": 32, "speed_km_per_s": 4.4, "lifetime_ps": 100, "percent_of_heat": 3.9}, {"branch": 2, "at": "q = (0, 0, 1/9)", "equivalent_wavevectors": 2, "frequency_cm-1": 32, "speed_km_per_s": 4.4, "lifetime_ps": 92, "percent_of_heat": 3.5}, {"branch": 3, "at": "q = (1/9, 0, 1/9)", "equivalent_wavevectors": 4, "frequency_cm-1": 65, "speed_km_per_s": 6.1, "lifetime_ps": 26, "percent_of_heat": 3.4}, {"branch": 2, "at": "q = (1/9, 0, 1/9)", "equivalent_wavevectors": 4, "frequency_cm-1": 44, "speed_km_per_s": 4.1, "lifetime_ps": 47, "percent_of_heat": 2.8}, {"branch": 3, "at": "q = (0, 1/5, 0)", "equivalent_wavevectors": 2, "frequency_cm-1": 59, "speed_km_per_s": 5.9, "lifetime_ps": 26, "percent_of_heat": 2.5}, {"branch": 2, "at": "q = (0, 1/5, 0)", "equivalent_wavevectors": 2, "frequency_cm-1": 40, "speed_km_per_s": 4.2, "lifetime_ps": 45, "percent_of_heat": 2.2}, {"branch": 3, "at": "q = (0, 1/5, 1/9)", "equivalent_wavevectors": 4, "frequency_cm-1": 80, "speed_km_per_s": 5.5, "lifetime_ps": 16, "percent_of_heat": 2.0}], "heat_capacity_weighted_anharmonic_linewidth_percent_of_frequency": 1.9, "cubic_forces_at_classical_thermal_displacements_percent_of_harmonic": 12, "four_phonon_percent_of_heat_carrying_phonons_scattering": 6, "tunnelling_percent_of_conductivity": 8}, "ground_state": {"method": "r²SCAN", "program": "our DFT code", "energy_above_hull_meV_per_atom": 0, "magnetic_order_without_4f_moments": "none"}, "notes_on_the_results": {"notes": ["The conductivity would be 6% higher without four-phonon scattering, and 1% lower in the relaxation-time approximation.", "Our own correction for the longest sound waves, which phono3py's mesh samples poorly, gives 15% of the conductivity.", "The grains' walls are taken to scatter every phonon. The conductivity in grains includes 0.68 W/(m K) of tunnelling, which was calculated again with the walls' scattering added to the modes' widths. The values by axis within one grain include tunnelling.", "Tunnelling isn't calculated again for the mean values without four-phonon scattering and with one isotope of each element, but is held at 0.68 W/(m K).", "By the fitted force constants, the lowest optical mode at Γ is 83 cm⁻¹, moving the atoms mostly along a, with 88% of its kinetic energy on Sm and 12% on O (12% on O2); and the lowest mode of the waves that double the cell, at q = (0, 1/2, 0), is 70 cm⁻¹, moving the atoms mostly along a, with 85% of its kinetic energy on Sm and 12% on O (12% on O2). A mode can be low because its atoms are heavy, so these shares needn't show which atom is held most loosely.", "A separate calculation of its harmonic spectrum, by frozen waves, found no imaginary mode at its own wavevectors."]}, "run_times": {"this_property": ["Drawing of randomly displaced supercells: 2 s on 4 vCPUs (AMD EPYC).", "Our DFT code, r²SCAN single point, 70 runs: from 9 s (80 atoms, 4 k-points) to 26 s (100 atoms, 2×2×2 k-mesh) on 16 vCPUs, summing to 16 min.", "Our DFT code, r²SCAN single point, 4 runs (60 atoms, 6 k-points): 20 to 22 s each on 4 vCPUs (AMD EPYC), summing to 85 s.", "Our DFT code, r²SCAN DFPT permittivity and Born charges with their ground state (20 atoms, 54 k-points): 36 s on 16 vCPUs (AMD EPYC).", "phono3py and FourPhonon, phonon Boltzmann transport with three-phonon scattering and randomly sampled four-phonon processes, after a fit of force constants to given forces (20 atoms, 405 three-phonon q-points): 5.7 min on 16 vCPUs (AMD EPYC).", "Together these used 6.0 vCPU-hours."]}}